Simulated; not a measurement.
{"formula": "LaRhPdGa2", "space_group": "I-4m2", "property": "orbital make-up of the electronic states", "method": {"name": "r²SCAN, with Löwdin's projections of the states", "program": "our DFT code", "known_error": "In our tests on 61 crystals, our DFT code and VASP agreed within 0.05 eV on a centre and 1 point on a share nine times in ten, but another choice of orbitals often changes a share by 10 to 60% of itself, and typically moves a centre by 0.1 eV, or by 0.3 for an early metal's d and 0.7 for a metal's p."}, "notes": ["Our DFT code projects the states on free atoms' orbitals, made orthogonal by Löwdin's method, and our own script averages over energy, so counts and shares are approximate.", "A shell's centre is the mean energy of the middle 80% of its filled states, over all its element's atoms, and its marks are the means around their 10% and 90% points. Its count includes its share of the bonds, so a formally empty shell has one too.", "Energies are from the Fermi level, and states are counted down to −12 eV, or −17 for La 5d, Ga 4s and Ga 4p. A shell may have gaps between its marks, so its centre is a mean and needn't be a level. Weight in a distant band can pull a mark far out, and the centre too.", "Densities of states are of both spins, and are converged to about 5%, except beside narrow peaks and in dips. Those at the Fermi level are averaged over about 0.1 eV, so beside a steep edge they take in its tail.", "The rest of the states lies in shells that aren't named, such as most elements' outer s, or in no orbital, as between the atoms. Most metals' empty p shells aren't projected on, so their neighbours' counts and shares take in part of that weight.", "The d shell of La is wide enough to take in part of the neighbours' states, so its weight in the filled states and at the Fermi level can be too high.", "The f shell of La is empty in the free atom, so its count is mixed in from other states, and its weight in the filled states and at the Fermi level depends much on the projection."], "structure": {"cell": {"a": 4.244, "c": 10.609}, "sites": [["La", "2a", 0, 0, 0], ["Rh", "2c", 0, 0.5, 0.25], ["Pd", "2d", 0, 0.5, 0.75], ["Ga", "4e", 0, 0, 0.3734]], "relaxed_in": "r²SCAN", "starting_structure": "a calculated one from the Alexandria database"}, "values": {"filled_shells": {"La 5d": {"electrons_per_atom": 2.0, "centre_eV": -2.57, "lower_mark_eV": -6.9, "upper_mark_eV": -0.2}, "La 4f": {"electrons_per_atom": 0.2, "centre_eV": -1.88, "lower_mark_eV": -4.8, "upper_mark_eV": -0.2}, "Rh 4d": {"electrons_per_atom": 8.3, "centre_eV": -2.54, "lower_mark_eV": -4.4, "upper_mark_eV": -1.4}, "Pd 4d": {"electrons_per_atom": 9.2, "centre_eV": -3.68, "lower_mark_eV": -5.0, "upper_mark_eV": -2.2}, "Ga 4s": {"electrons_per_atom": 1.1, "centre_eV": -6.86, "lower_mark_eV": -8.2, "upper_mark_eV": -2.3}, "Ga 4p": {"electrons_per_atom": 2.1, "centre_eV": -2.79, "lower_mark_eV": -5.6, "upper_mark_eV": -0.5}}, "states_at_the_fermi_level_per_eV_per_atom": 0.6, "mean_states_per_eV_per_atom_in_ranges_from_the_fermi_level": {"−1.5 to 0 eV": 0.45, "−0.3 to 0 eV": 0.53, "0 to 0.3 eV": 0.59, "0 to 1.5 eV": 0.63}, "shares_at_the_fermi_level_percent": {"La 5d": 34, "Ga 4p": 33, "Rh 4d": 14, "Pd 4d": 6, "La 4f": 3, "Ga 4s": 3, "the rest": 8}, "states_at_the_fermi_level_per_eV_per_atom_of_its_element": {"La 5d": 1.01, "La 4f": 0.094, "Rh 4d": 0.42, "Pd 4d": 0.18, "Ga 4s": 0.041, "Ga 4p": 0.49}}, "ground_state": {"method": "r²SCAN", "program": "our DFT code", "energy_above_hull_meV_per_atom": 41, "magnetic_order": "none"}, "notes_on_the_results": {"notes": ["Within 1.5 eV of the Fermi level the density of states, per eV and atom and averaged over about 0.1 eV, is highest (0.92) at +0.55 eV. It stays above half of that from −0.23 to +1.43 eV. Within 1.5 eV of the Fermi level it is lowest (0.28) at −1.10 eV.", "The remaining notes are on the crystal's structure and ground state.", "The crystal lies 41 meV per atom above another structure of this formula, one from OQMD in space group P4/nmm."]}, "run_times": {"this_property": ["Our DFT code, r²SCAN single point with density of states (5 atoms, 9×9×9 k-mesh, 17×17×17 k-mesh for the density of states): 2.1 min on 4 vCPUs (Intel Xeon)."]}}